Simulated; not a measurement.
{"formula": "Cs2PbSn2Se4", "space_group": "C2/m", "property": "spin–orbit splittings at the band edges", "method": {"name": "r²SCAN with spin–orbit coupling", "program": "dft", "known_error": "In our tests on 11 semiconductors with no atom heavier than tellurium, r²SCAN's split-off energies were typically 5% under the measured ones (in Carrier and Wei, arXiv:cond-mat/0403409), while its gaps are usually too narrow, and its spin splittings have had only one test against measurement (Sakano et al., arXiv:1205.3005)."}, "notes": ["The bands, and so the gap, were made self-consistent with spin–orbit coupling, with no atom moved.", "The crystal has an inversion, which with time reversal keeps every level twofold, so no band's spins are split.", "Coordinates of k are in the reciprocal axes of the conventional cell."], "caution": "The crystal's structure or ground state is in some doubt; see the notes after the results.", "structure": {"cell": {"a": 18.054, "b": 4.207, "c": 9.091, "beta": 118.01}, "sites": [["Cs", "4i", 0.1161, 0, 0.5387], ["Pb", "2a", 0, 0, 0], ["Sn", "4i", 0.3026, 0, 0.9497], ["Se", "4i", 0.1883, 0, 0.2425], ["Se", "4i", 0.4558, 0, 0.1998]], "relaxed_in": "r²SCAN+rVV10", "starting_structure": "a calculated one from the Alexandria database"}, "values": {"r²SCAN_gap_without_the_coupling_eV": 0.99, "r²SCAN_gap_with_the_coupling_eV": 0.89, "valence_top_at": "near k = (0.04, 0.1, 0)", "conduction_bottom_at": "zone-boundary point k = (0, 0, 0.5)", "valence_spin_splitting_meV": 0, "valence_spin_splitting_coefficient_α_eV_Å": 0, "conduction_spin_splitting_meV": 0, "conduction_spin_splitting_coefficient_α_eV_Å": 0}, "ground_state": {"method": "r²SCAN+rVV10", "program": "dft", "energy_above_hull_meV_per_atom": 20, "magnetic_order": "none"}, "notes_on_the_results": {"notes": ["Without the coupling, neither edge is a threefold level that lies clear of the other bands, so no split-off energy is given.", "The remaining notes are on the crystal's structure and ground state.", "Spin–orbit coupling narrows the gap in r²SCAN+rVV10 little, if at all. In our tests on such compounds of Pb, Bi or Po, that gap was typically 20 to 30% narrower than HSE06's, which may itself be too wide."]}, "run_times": {"this_property": ["r²SCAN single point, 2 runs (9 atoms): 12 s (36 k-points) and 29 s (135 k-points) on 4 vCPUs (Intel Xeon).", "r²SCAN single point with band energies (9 atoms, 36 k-points, bands at 87 k-points): 12 s on 16 vCPUs (Intel Xeon).", "r²SCAN single point with band energies, 4 runs (9 atoms, 36 k-points): from 16 s (bands at 15 k-points) to 33 s (bands at 63 k-points) on 4 vCPUs (Intel Xeon), summing to 1.7 min.", "r²SCAN+SOC single point with band energies (9 atoms, 36 k-points, with a search for the band edges over many further k-points): 17 s on 16 vCPUs (Intel Xeon).", "Together these used 17 vCPU-minutes."]}}